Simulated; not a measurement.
{"formula": "Y2Cu3Ga4Al", "space_group": "P-4m2", "property": "orbital make-up of the electronic states", "method": {"name": "r²SCAN, with Löwdin's projections of the states", "program": "our DFT code", "known_error": "In our tests on 61 crystals, our DFT code and VASP agreed within 0.05 eV on a centre and 1 point on a share nine times in ten, but another choice of orbitals often changes a share by 10 to 60% of itself, and typically moves a centre by 0.1 eV, or by 0.3 for an early metal's d and 0.7 for a metal's p."}, "notes": ["Our DFT code projects the states on free atoms' orbitals, made orthogonal by Löwdin's method, and our own script averages over energy, so counts and shares are approximate.", "A shell's centre is the mean energy of the middle 80% of its filled states, over all its element's atoms, and its marks are the means around their 10% and 90% points. Its count includes its share of the bonds, so a formally empty shell has one too.", "Energies are from the Fermi level, and states are counted down to −12 eV, or −17 for Y 4d, Ga 4s, Ga 4p and Al 3p. A shell may have gaps between its marks, so its centre is a mean and needn't be a level. Weight in a distant band can pull a mark far out, and the centre too.", "Densities of states are of both spins, and are converged to about 5%, except beside narrow peaks and in dips. Those at the Fermi level are averaged over about 0.1 eV, so beside a steep edge they take in its tail.", "The rest of the states lies in shells that aren't named, such as most elements' outer s, or in no orbital, as between the atoms. Most metals' empty p shells aren't projected on, so their neighbours' counts and shares take in part of that weight.", "The d shell of Y is wide enough to take in part of the neighbours' states, so its weight in the filled states and at the Fermi level can be too high."], "structure": {"cell": {"a": 4.045, "c": 10.488}, "sites": [["Y", "2g", 0, 0.5, 0.256], ["Cu", "1a", 0, 0, 0], ["Cu", "2g", 0, 0.5, 0.6316], ["Ga", "1c", 0.5, 0.5, 0.5], ["Ga", "1d", 0, 0, 0.5], ["Ga", "2g", 0, 0.5, 0.8553], ["Al", "1b", 0.5, 0.5, 0]], "relaxed_in": "r²SCAN", "starting_structure": "a calculated one from the Alexandria database"}, "values": {"filled_shells": {"Y 4d": {"electrons_per_atom": 2.1, "centre_eV": -2.34, "lower_mark_eV": -6.8, "upper_mark_eV": -0.3}, "Cu 3d": {"electrons_per_atom": 9.7, "centre_eV": -3.49, "lower_mark_eV": -4.3, "upper_mark_eV": -2.6}, "Ga 4s": {"electrons_per_atom": 1.1, "centre_eV": -6.82, "lower_mark_eV": -9.5, "upper_mark_eV": -2.2}, "Ga 4p": {"electrons_per_atom": 2.5, "centre_eV": -2.98, "lower_mark_eV": -6.9, "upper_mark_eV": -0.6}, "Al 3p": {"electrons_per_atom": 2.3, "centre_eV": -3.83, "lower_mark_eV": -8.0, "upper_mark_eV": -0.9}}, "states_at_the_fermi_level_per_eV_per_atom": 0.32, "mean_states_per_eV_per_atom_in_ranges_from_the_fermi_level": {"−1.5 to 0 eV": 0.48, "−0.3 to 0 eV": 0.36, "0 to 0.3 eV": 0.31, "0 to 1.5 eV": 0.26}, "shares_at_the_fermi_level_percent": {"Ga 4p": 37, "Y 4d": 37, "Cu 3d": 10, "Al 3p": 5, "Ga 4s": 3, "the rest": 8}, "states_at_the_fermi_level_per_eV_per_atom_of_its_element": {"Y 4d": 0.59, "Cu 3d": 0.1, "Ga 4s": 0.028, "Ga 4p": 0.3, "Al 3p": 0.15}}, "ground_state": {"method": "r²SCAN", "program": "our DFT code", "energy_above_hull_meV_per_atom": 16, "magnetic_order": "none"}, "notes_on_the_results": {"notes": ["Within 1.5 eV of the Fermi level the density of states, per eV and atom and averaged over about 0.1 eV, is highest (0.59) at −1.40 eV. Within 1.5 eV of the Fermi level it is lowest (0.14) at the upper end of that range."]}, "run_times": {"this_property": ["Our DFT code, r²SCAN single point with density of states (10 atoms, 324 k-points, 1,792-point k-mesh for the density of states): 29 s on 16 vCPUs (AMD EPYC)."]}}